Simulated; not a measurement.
{"fragment": "flake-C13", "formula": "C13", "abbreviations": {"flake-C13": "three fused rings of six bare carbon atoms, around one that they share, C13"}, "face": "Ru(0001)", "about": "Part of a survey of atoms and small clusters of C, B, Si and P, some with N or O, which a precursor or co-reactant might leave in the thermal atomic layer deposition of Ru on itself. The slab was cut from the crystal at rev-vdW-DF2's lattice (a = 2.711, c = 4.276 Å), and is 6.4 Å thick, with its lowest 50% of atoms held. In rev-vdW-DF2's tests of this slab with Cl, CO and an adatom, a finer k-mesh than the energies' moved an energy of adsorption by up to 0.01 eV (0.5%), a wider cell (where the site was the same) by 0.01 eV (0.6%), and more held layers by 0.07 eV (3.3%), where the percentages are of those energies' mean size.", "method": "Plane-wave PAW DFT. rev-vdW-DF2 made the structures and vibrations, from starts that learned potentials proposed, and r²SCAN+rVV10, optB88-vdW and RPBE are single points on those structures. optB88-vdW is close kin to rev-vdW-DF2, so their agreement shows little, and RPBE has no dispersion, so it binds large fragments too weakly. A star marks what is adsorbed. Each fragment is alone in its cell on a clean face, where a film that grows is crowded and rough. Energies are electronic, with no zero-point energy unless they say so. The slab is Ru100, with its lowest 50 atoms held, in a cell of 1.59 nm² by 22.5 Å, with a dipole correction. Its k-mesh is 2×2 shifted for structures and 3×3 shifted for energies, which are extrapolated from a Gaussian smearing of 0.2 eV. Each energy had a search for lower electronic states. rev-vdW-DF2's also tested for a magnet, and the other methods have spin only where it found one. Free molecules and solids were relaxed in rev-vdW-DF2 too, in cells and meshes of their own, and each method has one cutoff for them and the slab. Atoms count as bonded within 1.22 times the sum of their covalent radii plus 0.1 Å, and hollows of different stacking aren't told apart. Wavenumbers are with the slab held still, so by the reduced mass the stretch of a bond to one of its atoms is too low, by up to about half where that atom is much the lighter.", "search": "The learned potential PET-MAD relaxed 112 starts, which were made by docking it at random sites. It then tried 96 changes to the lowest. Another learned potential relaxed 144 more starts. DFT relaxed 2 of the proposed structures.", "known_errors": ["Against 9 binding energies of H, O and small molecules on Ru, Rh and Ir, derived from measurements, the mean absolute error was 0.33 eV (29% of the mean size) in rev-vdW-DF2, 0.49 (43%) in r²SCAN+rVV10, 0.33 (29%) in optB88-vdW and 0.29 (25%) in RPBE. In rev-vdW-DF2, all of them were too strong. RPBE's error is mostly that of NH₃ and two alkanes, which it binds too weakly or not at all. In rev-vdW-DF2, 7 differences between them of over 0.2 eV (0.61 on average) were 25% off, and 100% had the right sign. So rev-vdW-DF2 missed our pass mark (0.2 eV and 25%, with differences under 50% off and 85% right in sign). Trends between faces are barely tested. No measured case had a halogen, a precursor or a large ligand, or was on Mo or a compound.", "No measured case had B, Si, P, a bare cluster or a C–C scission, and the error in an energy of formation grows with each atom.", "A random 75 early fragments were searched again, about three times as hard and from another seed. In rev-vdW-DF2 that found a state over 0.1 eV lower (3% of a mean formation energy) in 6 of them, by at most 0.8 eV. The larger ones among them had had about 50 to 65 starts on PET-MAD, where later ones have 112."], "first_starts_that_became_something_else_on_PET-MAD": {"[C]1[C][C][C]2[C][C]3[C][C][C]([C]1)[C]2[C][C]3*": 1, "[C]1[C][C]2[C][C][C][C]3[C][C][C]([C]1)[C]23* + C*": 1, "[C][C]1[C][C][C]23[C][C]12[C]1[C][C][C][C][C]13*": 1}, "formation_energy_eV": {"reaction": "13 CH4(g) → flake-C13* + 26 H2(g)", "rev-vdW-DF2": 19.7, "r²SCAN+rVV10": 22.0, "optB88-vdW": 20.16, "RPBE": 24.24, "range": "4.54 eV, 21% of their mean size (2.30 eV without RPBE)", "signs": "agree"}, "formation_energy_per_atom_eV": {"rev-vdW-DF2": 1.52, "r²SCAN+rVV10": 1.69, "optB88-vdW": 1.55, "RPBE": 1.86}, "in_rev-vdW-DF2": {"bonded": "C to 2 Ru (×9); C to 1 Ru (×3)", "bonds_to_the_slab_Å": {"C1–Ru(s)": [2.08, 2.19], "C2–Ru(s)": [1.98, 2.43], "C3–Ru(s)": [2.38], "C4–Ru(s)": [2.13, 2.23], "C5–Ru(s)": [2.08, 2.19], "C6–Ru(s)": [1.99, 2.44], "C7–Ru(s)": [2.38], "C8–Ru(s)": [2.13, 2.23], "C9–Ru(s)": [2.08, 2.19], "C10–Ru(s)": [1.98, 2.44], "C11–Ru(s)": [2.38], "C12–Ru(s)": [2.13, 2.23]}, "own_bonds_Å": {"C1–C2": 1.42, "C2–C3": 1.46, "C3–C4": 1.49, "C4–C5": 1.44, "C5–C6": 1.42, "C6–C7": 1.46, "C7–C8": 1.49, "C8–C9": 1.44, "C9–C10": 1.42, "C10–C11": 1.46, "C1–C12": 1.44, "C11–C12": 1.49, "C3–C13": 1.48, "C7–C13": 1.49, "C11–C13": 1.49}, "bader_charge_e": -2.34, "bader_charges_e": {"C1": -0.24, "C2": -0.23, "C3": -0.05, "C4": -0.24, "C5": -0.24, "C6": -0.23, "C7": -0.06, "C8": -0.24, "C9": -0.24, "C10": -0.23, "C11": -0.06, "C12": -0.24, "C13": -0.03}, "work_function_eV": {"clean": 5.29, "with_it": 5.28}, "d_band_centre_of_the_bonded_atoms_when_clean_eV": -1.46, "largest_move_of_a_slab_atom_Å": 0.21, "wavenumbers_cm-1": "170 173 200 249 372 372 403 417 419 468 469 483 524 525 542 565 565 581 623 623 661 674 772 772 773 928 929 1023 1024 1056 1072 1104 1105 1150 1187 1188 1269 1280 1281", "structure_Å": "C1 0.00 0.00 1.66; C2 -0.51 1.33 1.69; C3 -1.84 1.74 2.10; C4 -2.23 3.15 1.80; C5 -3.65 3.35 1.66; C6 -4.55 2.25 1.70; C7 -4.24 0.88 2.11; C8 -5.26 -0.15 1.80; C9 -4.73 -1.48 1.66; C10 -3.32 -1.71 1.69; C11 -2.30 -0.76 2.10; C12 -0.89 -1.13 1.81; C13 -2.79 0.62 2.32; Ru(s) -1.40 -0.15 -0.01; Ru(s) 1.36 -0.22 0.10; Ru(s) 0.00 2.26 0.01; Ru(s) -2.81 2.21 -0.02; Ru(s) -1.43 4.47 0.19; Ru(s) -4.14 4.63 0.09; Ru(s) -5.61 2.23 0.02; Ru(s) -4.16 -0.18 -0.02; Ru(s) -6.80 -0.12 0.19; Ru(s) -5.59 -2.55 0.09; Ru(s) -2.77 -2.61 0.01; Ru(s) -0.14 -2.48 0.19"}, "run_times": ["a search for a fragment's poses with the learned potential PET-MAD (113 atoms): 686 s on 16 vCPUs (Intel Xeon).", "relaxations with a learned potential, and not DFT (113 atoms): 19 s on one shared H100.", "rev-vdW-DF2 relaxation of a slab, 3 runs (100 to 113 atoms): 82 to 640 s each on 16 vCPUs (AMD EPYC).", "rev-vdW-DF2 single point on a slab, with a search for lower electronic states, 3 runs (100 to 113 atoms): 38 to 1,423 s each on 16 vCPUs (AMD EPYC, Intel Xeon).", "r²SCAN+rVV10 single point on a slab, with a search for lower electronic states, 2 runs (100 to 113 atoms): 295 to 764 s each on 16 vCPUs (AMD EPYC, Intel Xeon).", "optB88-vdW single point on a slab, with a search for lower electronic states, 2 runs (100 to 113 atoms): 97 to 117 s each on 16 vCPUs (AMD EPYC).", "RPBE single point on a slab, with a search for lower electronic states, 2 runs (100 to 113 atoms): 71 to 88 s each on 16 vCPUs (AMD EPYC).", "rev-vdW-DF2 force constants of an adsorbate by finite differences in the DFT code, 3 runs (113 atoms): 746 to 1,978 s each on 16 vCPUs (AMD EPYC, Intel Xeon)."]}